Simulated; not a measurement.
{"material": "ZrO2 with Al on 3.12% of the cation sites and H on 1.56% of the anion sites, stress-free", "wanted": "its permittivity, stiffness and piezoelectric constants", "series": ["ZrO2 with 1 Al on cation sites and 1 X on anion sites, in a cell of 32 formula units, stress-free: the element X changes", "Fluorite oxides with 1 Al on cation sites and 1 H on anion sites, in a cell of 32 formula units, stress-free: the host changes", "ZrO2 with 1 X on cation sites and 1 H on anion sites, in a cell of 32 formula units, stress-free: the element X changes", "ZrO2 with n Al on cation sites and n H on anion sites, in a cell of 32 formula units, stress-free: the number n changes"], "method": "Plane-wave PAW DFT in our DFT code, at 0 K, in a neutral periodic cell of 32 formula units, Zr31AlO63H, with a smooth cutoff centred at 570 eV (510 in HSE06). Structures were searched with the learned potential PET-MAD, and relaxed on the forces of r²SCAN+rVV10. The cations are in one fixed quasi-random arrangement. Vacancies and guest anions are on the lowest sites that a search of each stress-free phase found. The search for the tetragonal phase leans against forms in which Hf and Zr lose their eighth bond, so such a form can lie lower. The cell's edges are relaxed and its angles held, but for the monoclinic one. Values in r²SCAN, PBEsol, LDA and HSE06 are each relaxed again in that functional, on its own lattice. Gaps are between the last filled and the first empty level on four k-points that include Γ, after a search for lower electronic states. Optical permittivities and Born charges are by perturbation theory, on k-points that our DFT code refines. The ions' harmonic response, the stiffness and the Berry phases are by finite differences on the k-point (¼, ¼, ¼), and in HSE06 on those four points.", "definitions": "Permittivities are relative and at fixed strain, stiffnesses are at fixed field, and piezoelectric constants are the proper ones. All are those of one domain, with no part from moving walls, hopping defects or a change of phase. Axes 1, 2 and 3 are x, y and z, which lie along or near each cell's a, b and c. In the polar phase a is the long axis, and c points along the polarisation as counted from the fluorite structure. The tetragonal phase has a cell like the fluorite's, and its fourfold axis is that of its largest shift, which is usually a. d33f is along c, with the plane across it clamped. A mean is a third of the trace. The effective polar frequency is that at which one vibration with all the Born charges' strength would give the ions' part of the permittivity. The shifts are means along axis 3, for a field or a strain along it, and linearity is tested only there. Coordinations are Hoppe's effective ones.", "known_errors": ["Mean errors of r²SCAN+rVV10 against measurements at room temperature, with marks that were set beforehand: monoclinic and polar fluorites' static permittivity, 17% on 4 values (mark 25%); bulk yttria-stabilised zirconia's static permittivity, 21% on 4 values (mark 20%) and 44% on 1 change with doping, which misses; doped tetragonal and cubic films' static permittivity, 41% on 6 values (mark 25%), which misses; yttria-stabilised zirconia's optical permittivity, 9% on 1 value (mark 10%).", "For HfO2 and its alloys alone, the sizes were off by these amounts: static permittivity −31 to +145% (8 values).", "For ZrO2 and its alloys alone, the sizes were off by these amounts: static permittivity −11 to +27% (6 values); optical permittivity +9% (1 value).", "Laboratories differ by up to about half on these permittivities. Stiffnesses, piezoelectric constants, strained films and uncompensated vacancies weren't checked against measurements.", "Against denser k-meshes, in one or two doped cells, the semilocal permittivities, stiffnesses and e33 moved by 0.2% at most, and the shears' e by under 2%, but the one k-point splits tetragonal HfO2's two equal principal values by up to 6%.", "In 16 polar cells VASP, along our DFT code's patterns of shifts, differed on average by 2.9% in the ions' part of ε33, 3.7% in e33 and 0.6% in C33.", "In 3 doped hafnias, the standard deviation between two or three quasi-random arrangements was 0 to 2% in the monoclinic phase's mean static permittivity, 1 to 5% in the polar one's, 18 to 39% in the tetragonal one's and 7 to 43% in e33.", "In 5 doped zirconias, the standard deviation between two or three quasi-random arrangements was 0 to 1% in the monoclinic phase's mean static permittivity, 1 to 10% in the polar one's, 2 to 7% in the tetragonal one's and 3 to 32% in e33."], "phases": {"polar orthorhombic (Pca2₁)": {"mean_static_permittivity": {"r²SCAN+rVV10": 25.0, "r²SCAN": 25.8, "PBEsol": 26.3, "LDA": 24.5, "HSE06": 24.8}, "static_permittivity_11_22_33": {"r²SCAN+rVV10": [21.0, 26.7, 27.1], "r²SCAN": [21.5, 27.9, 28.0], "PBEsol": [22.2, 28.7, 27.9], "LDA": [20.9, 26.5, 26.0], "HSE06": [20.7, 26.7, 26.8]}, "mean_optical_permittivity": {"r²SCAN+rVV10": 5.03, "r²SCAN": 5.01, "PBEsol": 5.49, "LDA": 5.47, "HSE06": 4.66}, "e33_C_per_m2": {"r²SCAN+rVV10": -1.82, "r²SCAN": -1.65, "PBEsol": -1.73, "LDA": -1.94, "HSE06": -1.57}, "e31_C_per_m2": {"r²SCAN+rVV10": -1.75, "r²SCAN": -2.0, "PBEsol": -1.65, "LDA": -1.27, "HSE06": -2.07}, "e32_C_per_m2": {"r²SCAN+rVV10": -1.93, "r²SCAN": -1.9, "PBEsol": -1.84, "LDA": -1.76, "HSE06": -1.8}, "e15_C_per_m2": {"r²SCAN+rVV10": -0.28, "r²SCAN": -0.33, "PBEsol": -0.28, "LDA": -0.19, "HSE06": -0.36}, "e24_C_per_m2": {"r²SCAN+rVV10": 0.74, "r²SCAN": 0.75, "PBEsol": 0.79, "LDA": 0.79, "HSE06": 0.66}, "d33_pm_per_V": {"r²SCAN+rVV10": -3.1, "r²SCAN": -2.4, "PBEsol": -3.1, "LDA": -4.1, "HSE06": -2.1}, "d31_pm_per_V": {"r²SCAN+rVV10": -2.8, "r²SCAN": -4.2, "PBEsol": -2.6, "LDA": -0.8, "HSE06": -4.7}, "d32_pm_per_V": {"r²SCAN+rVV10": -3.1, "r²SCAN": -2.9, "PBEsol": -3.0, "LDA": -2.9, "HSE06": -2.4}, "d15_pm_per_V": {"r²SCAN+rVV10": -3.3, "r²SCAN": -4.3, "PBEsol": -3.5, "LDA": -2.1, "HSE06": -4.8}, "d24_pm_per_V": {"r²SCAN+rVV10": 8.6, "r²SCAN": 8.9, "PBEsol": 9.8, "LDA": 9.3, "HSE06": 7.5}, "d33f_pm_per_V": {"r²SCAN+rVV10": -4.97, "r²SCAN": -4.44, "PBEsol": -4.89, "LDA": -5.37, "HSE06": -4.07}, "C11_C22_C33_GPa": {"r²SCAN+rVV10": [361, 379, 366], "r²SCAN": [338, 378, 371], "PBEsol": [351, 366, 354], "LDA": [389, 384, 362], "HSE06": [335, 393, 386]}, "C23_C13_C12_GPa": {"r²SCAN+rVV10": [124, 107, 140], "r²SCAN": [124, 99, 129], "PBEsol": [122, 108, 139], "LDA": [130, 125, 160], "HSE06": [128, 96, 128]}, "C44_C55_C66_GPa": {"r²SCAN+rVV10": [87, 84, 121], "r²SCAN": [85, 77, 115], "PBEsol": [81, 79, 116], "LDA": [86, 89, 127], "HSE06": [88, 75, 116]}, "Hill_bulk_and_shear_moduli_GPa": {"r²SCAN+rVV10": [205, 106], "r²SCAN": [198, 102], "PBEsol": [201, 100], "LDA": [218, 107], "HSE06": [201, 104]}, "gap_eV": {"r²SCAN+rVV10": 4.21, "r²SCAN": 4.21, "PBEsol": 3.7, "LDA": 3.72, "HSE06": 5.37}, "lattice_constants_A": {"r²SCAN+rVV10": [5.268, 5.047, 5.064], "r²SCAN": [5.284, 5.058, 5.079], "PBEsol": [5.254, 5.038, 5.053], "LDA": [5.209, 5.003, 5.013], "HSE06": [5.267, 5.044, 5.065]}, "what_explains_them_in_r²SCAN+rVV10": {"volume_per_cation_site_A3": 33.66, "density_g_per_cm3": 5.956, "by_element": {"Al": {"coordination": 5.8, "bond_A": 1.955, "bader_charge_e": 2.6, "mean_born_charge_e": 3.46, "shift_against_O_pm_per_MV_per_cm": 0.41, "shift_against_O_pm_per_percent_of_strain": -0.34}, "Zr": {"coordination": 6.7, "bond_A": 2.141, "bader_charge_e": 2.69, "mean_born_charge_e": 5.35, "shift_against_O_pm_per_MV_per_cm": 0.92, "shift_against_O_pm_per_percent_of_strain": -1.3}, "O": {"coordination": 3.4, "bond_A": 2.134, "bader_charge_e": -1.35, "mean_born_charge_e": -2.67}, "H": {"coordination": 2.9, "bond_A": 2.062, "bader_charge_e": -0.6, "mean_born_charge_e": -0.9, "shift_against_O_pm_per_MV_per_cm": 0.14, "shift_against_O_pm_per_percent_of_strain": -0.34}}, "largest_shear_stress_that_the_held_shape_leaves_GPa": 0.9, "anions'_mean_polar_shift_A": 0.275, "vacancies'_and_guest_anions'_sites": [{"what": "H", "bonded_sites": ["Al", "Zr", "Zr", "Zr"], "nearest_dopant_A": 2.2}], "effective_polar_frequency_per_cm": 309, "ions'_part_of_the_permittivity_33": {"linear": 22.2, "between fields of ±1 MV/cm": 22.2}, "with_the_ions_clamped": {"e33_C_per_m2": 0.64, "C33_GPa": 420}, "ions'_part_of_e33_C_per_m2": {"linear": -2.46, "between strains of ±0.5%": -2.46}}}, "tetragonal (P4₂/nmc)": {"mean_static_permittivity": {"r²SCAN+rVV10": 44.5, "r²SCAN": 51.2, "PBEsol": 47.1, "LDA": 36.9, "HSE06": 47.5}, "static_permittivity's_principal_values": {"r²SCAN+rVV10": [18.7, 56.3, 58.6], "r²SCAN": [18.3, 65.4, 69.9], "PBEsol": [20.2, 59.3, 61.6], "LDA": [21.9, 43.7, 45.0], "HSE06": [18.6, 60.1, 63.9]}, "mean_optical_permittivity": {"r²SCAN+rVV10": 5.08, "r²SCAN": 5.04, "PBEsol": 5.55, "LDA": 5.57, "HSE06": 4.71}, "Hill_bulk_and_shear_moduli_GPa": {"r²SCAN+rVV10": [188, 70]}, "gap_eV": {"r²SCAN+rVV10": 4.53, "r²SCAN": 4.55, "PBEsol": 3.96, "LDA": 3.9, "HSE06": 5.65}, "lattice_constants_A": {"r²SCAN+rVV10": [5.191, 5.07, 5.07], "r²SCAN": [5.22, 5.081, 5.081], "PBEsol": [5.167, 5.058, 5.058], "LDA": [5.092, 5.023, 5.023], "HSE06": [5.195, 5.063, 5.063]}, "share_of_Hf_and_Zr_with_eight_bonds_of_those_that_vacancies_allow": {"r²SCAN+rVV10": 1.0, "r²SCAN": 1.0, "PBEsol": 1.0, "LDA": 1.0, "HSE06": 1.0}, "what_explains_them_in_r²SCAN+rVV10": {"volume_per_cation_site_A3": 33.36, "density_g_per_cm3": 6.01, "by_element": {"Al": {"coordination": 4.0, "bond_A": 1.829, "bader_charge_e": 2.58, "mean_born_charge_e": 3.24, "shift_against_O_pm_per_MV_per_cm": 0.95}, "Zr": {"coordination": 6.7, "bond_A": 2.151, "bader_charge_e": 2.69, "mean_born_charge_e": 5.42, "shift_against_O_pm_per_MV_per_cm": 2.1}, "O": {"coordination": 3.2, "bond_A": 2.136, "bader_charge_e": -1.36, "mean_born_charge_e": -2.7}, "H": {"coordination": 2.8, "bond_A": 2.099, "bader_charge_e": -0.61, "mean_born_charge_e": -0.98, "shift_against_O_pm_per_MV_per_cm": -0.06}}, "largest_shear_stress_that_the_held_shape_leaves_GPa": 0.4, "anions'_mean_tetragonal_shift_along_a_b_c_A": [0.27, 0.04, 0.04], "vacancies'_and_guest_anions'_sites": [{"what": "H", "bonded_sites": ["Al", "Zr", "Zr", "Zr"], "nearest_dopant_A": 2.4}], "effective_polar_frequency_per_cm": 221, "ions'_part_of_the_permittivity_33": {"linear": 52.2, "between fields of ±1 MV/cm": 52.1}}}, "monoclinic (P2₁/c)": {"mean_static_permittivity": {"r²SCAN+rVV10": 19.2, "r²SCAN": 19.5, "PBEsol": 20.0, "LDA": 19.0, "HSE06": 18.7}, "static_permittivity's_principal_values": {"r²SCAN+rVV10": [15.8, 20.2, 21.5], "r²SCAN": [16.2, 20.4, 21.8], "PBEsol": [16.5, 21.0, 22.6], "LDA": [15.6, 19.9, 21.5], "HSE06": [15.9, 19.5, 20.8]}, "mean_optical_permittivity": {"r²SCAN+rVV10": 4.83, "r²SCAN": 4.8, "PBEsol": 5.25, "LDA": 5.25, "HSE06": 4.48}, "Hill_bulk_and_shear_moduli_GPa": {"r²SCAN+rVV10": [177, 86]}, "gap_eV": {"r²SCAN+rVV10": 4.09, "r²SCAN": 4.15, "PBEsol": 3.53, "LDA": 3.47, "HSE06": 5.18}, "lattice_constants_A": {"r²SCAN+rVV10": [5.31, 5.131, 5.207], "r²SCAN": [5.343, 5.152, 5.203], "PBEsol": [5.305, 5.126, 5.191], "LDA": [5.251, 5.085, 5.161], "HSE06": [5.33, 5.145, 5.18]}, "what_explains_them_in_r²SCAN+rVV10": {"angles_deg": [90.0, 90.0, 99.3], "volume_per_cation_site_A3": 35.0, "density_g_per_cm3": 5.728, "by_element": {"Al": {"coordination": 4.9, "bond_A": 1.904, "bader_charge_e": 2.58, "mean_born_charge_e": 3.4, "shift_against_O_pm_per_MV_per_cm": 0.65}, "Zr": {"coordination": 6.7, "bond_A": 2.138, "bader_charge_e": 2.68, "mean_born_charge_e": 5.27, "shift_against_O_pm_per_MV_per_cm": 0.56}, "O": {"coordination": 3.4, "bond_A": 2.131, "bader_charge_e": -1.35, "mean_born_charge_e": -2.63}, "H": {"coordination": 2.4, "bond_A": 2.145, "bader_charge_e": -0.62, "mean_born_charge_e": -0.91, "shift_against_O_pm_per_MV_per_cm": -0.23}}, "largest_shear_stress_that_the_held_shape_leaves_GPa": 0.6, "vacancies'_and_guest_anions'_sites": [{"what": "H", "bonded_sites": ["Al", "Zr", "Zr"], "nearest_dopant_A": 2.0}], "effective_polar_frequency_per_cm": 356, "ions'_part_of_the_permittivity_33": {"linear": 15.3, "between fields of ±1 MV/cm": 15.3}}}}, "changes": {"from": "ZrO2, stress-free", "the polar phase's mean static permittivity": {"r²SCAN+rVV10": 0.0, "r²SCAN": 0.0, "PBEsol": -0.1, "LDA": 0.0, "HSE06": 0.0, "methods_agree_on_the_sign": "too close to tell"}, "the polar phase's e33, in C/m²": {"r²SCAN+rVV10": -0.16, "r²SCAN": -0.17, "PBEsol": -0.17, "LDA": -0.16, "HSE06": -0.16, "methods_agree_on_the_sign": "yes"}, "the polar phase's d33 with its plane clamped, in pm/V": {"r²SCAN+rVV10": -0.54, "r²SCAN": -0.54, "PBEsol": -0.6, "LDA": -0.61, "HSE06": -0.51, "methods_agree_on_the_sign": "yes"}, "the tetragonal phase's mean static permittivity": {"r²SCAN+rVV10": -4.2, "r²SCAN": -5.6, "PBEsol": -4.4, "LDA": -3.3, "HSE06": -4.8, "methods_agree_on_the_sign": "yes"}, "the monoclinic phase's mean static permittivity": {"r²SCAN+rVV10": -0.6, "r²SCAN": -0.6, "PBEsol": -0.6, "LDA": -0.5, "HSE06": -0.5, "methods_agree_on_the_sign": "yes"}}, "r²SCAN+rVV10_structure_of_the_polar_phase": {"cell_A": [[10.536, 0.0, 0.0], [0.0, 10.095, 0.0], [0.0, 0.0, 10.129]], "fractional_positions": {"Al": "0.9681 0.0050 0.9859", "Zr": "0.9839 0.9907 0.5019; 0.0147 0.7666 0.7609; 0.0156 0.7578 0.2486; 0.9853 0.4929 0.0004; 0.9868 0.4933 0.4997; 0.0135 0.2581 0.7498; 0.0157 0.2523 0.2451; 0.7646 0.9932 0.7514; 0.7737 0.9929 0.2443; 0.7375 0.7579 0.9962; 0.7348 0.7597 0.5005; 0.7652 0.4923 0.7480; 0.7666 0.4905 0.2519; 0.7354 0.2587 0.9990; 0.7358 0.2579 0.4987; 0.4869 0.9905 0.0003; 0.4854 0.9894 0.5015; 0.5138 0.7581 0.7501; 0.5185 0.7565 0.2507; 0.4839 0.4890 0.0016; 0.4847 0.4914 0.5001; 0.5141 0.2593 0.7499; 0.5169 0.2582 0.2506; 0.2639 0.9926 0.7545; 0.2701 0.9920 0.2533; 0.2385 0.7569 0.0010; 0.2327 0.7574 0.5030; 0.2643 0.4915 0.7518; 0.2645 0.4887 0.2507; 0.2306 0.2509 0.9998; 0.2339 0.2579 0.5009", "O": "0.8648 0.8639 0.8784; 0.8832 0.8554 0.6270; 0.8665 0.8542 0.3725; 0.9142 0.8786 0.1211; 0.9315 0.5960 0.8240; 0.8160 0.5896 0.5683; 0.9345 0.5905 0.3200; 0.8213 0.5972 0.0761; 0.8652 0.3597 0.8741; 0.8845 0.3569 0.6239; 0.8663 0.3561 0.3737; 0.8849 0.3571 0.1229; 0.9342 0.0919 0.8235; 0.8170 0.0902 0.5718; 0.9329 0.0928 0.3268; 0.8187 0.0911 0.0624; 0.6146 0.8942 0.8736; 0.6331 0.8947 0.6249; 0.6172 0.8943 0.3737; 0.6427 0.8899 0.1235; 0.6839 0.6614 0.8189; 0.5660 0.6604 0.5697; 0.6837 0.6581 0.3216; 0.5673 0.6587 0.0679; 0.6147 0.3954 0.8736; 0.6341 0.3938 0.6238; 0.6163 0.3933 0.3747; 0.6349 0.3941 0.1245; 0.6829 0.1622 0.8178; 0.5658 0.1605 0.5673; 0.6864 0.1597 0.3158; 0.5666 0.1588 0.0694; 0.3655 0.8561 0.8750; 0.3823 0.8558 0.6263; 0.3670 0.8539 0.3761; 0.3874 0.8546 0.1250; 0.4323 0.5900 0.8206; 0.3167 0.5907 0.5705; 0.4341 0.5878 0.3178; 0.3156 0.5866 0.0695; 0.3639 0.3548 0.8758; 0.3832 0.3572 0.6255; 0.3664 0.3548 0.3757; 0.3835 0.3516 0.1253; 0.4336 0.0900 0.8209; 0.3161 0.0892 0.5705; 0.4345 0.0881 0.3191; 0.3148 0.0831 0.0690; 0.1086 0.9018 0.8997; 0.1320 0.8958 0.6314; 0.1169 0.8970 0.3706; 0.1834 0.6650 0.8200; 0.0653 0.6622 0.5732; 0.1838 0.6574 0.3233; 0.0708 0.6612 0.0715; 0.1141 0.3951 0.8739; 0.1344 0.3952 0.6237; 0.1153 0.3916 0.3725; 0.1336 0.3878 0.1222; 0.1846 0.1636 0.8158; 0.0660 0.1595 0.5696; 0.1858 0.1599 0.3183; 0.0650 0.1399 0.0688", "H": "0.1579 0.8678 0.1420"}}, "run_times": ["one phase's search with PET-MAD, and its r²SCAN+rVV10 relaxations in our DFT code, 6 runs (96 atoms): 442 to 1,366 s each on 8 vCPUs (AMD EPYC, Intel Xeon).", "r²SCAN+rVV10 relaxations and responses to fields and strains, for 3 phases, in our DFT code (96 atoms): 5,355 s on 16 vCPUs (AMD EPYC).", "the phases relaxed again in r²SCAN, in our DFT code, with steps from PET-MAD (96 atoms): 324 s on 8 vCPUs (AMD EPYC).", "r²SCAN relaxations and responses to fields and strains, for 3 phases, in our DFT code (96 atoms): 1,911 s on 16 vCPUs (Intel Xeon).", "the phases relaxed again in PBEsol, in our DFT code, with steps from PET-MAD (96 atoms): 93 s on 8 vCPUs (AMD EPYC).", "PBEsol relaxations and responses to fields and strains, for 3 phases, in our DFT code (96 atoms): 1,170 s on 16 vCPUs (Intel Xeon).", "the phases relaxed again in LDA, in our DFT code, with steps from PET-MAD (96 atoms): 290 s on 8 vCPUs (AMD EPYC).", "LDA relaxations and responses to fields and strains, for 3 phases, in our DFT code (96 atoms): 1,042 s on 16 vCPUs (AMD EPYC).", "HSE06 relaxations and responses to fields and strains, for 3 phases, in our DFT code (96 atoms): 330 s on one H100."]}